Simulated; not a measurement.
{"formula": "C11H14N4O2", "space_group": "P1", "property": "spin–orbit splittings at the band edges", "method": {"name": "r²SCAN with spin–orbit coupling", "program": "dft", "known_error": "In our tests on 11 semiconductors with no atom heavier than tellurium, r²SCAN's split-off energies were typically 5% under the measured ones (in Carrier and Wei, arXiv:cond-mat/0403409), while its gaps are usually too narrow, and its spin splittings have had only one test against measurement (Sakano et al., arXiv:1205.3005)."}, "notes": ["The bands, and so the gap, were made self-consistent with spin–orbit coupling, with no atom moved.", "Coordinates of k are in the reciprocal axes of the conventional cell.", "The remaining notes are on the crystal's structure and ground state.", "In a crystal of molecules, the gap in r²SCAN+rVV10 was typically 35 to 45% narrower than by G₀W₀ in our tests."], "structure": {"cell": {"a": 7.628, "b": 8.381, "c": 9.072, "alpha": 92.11, "beta": 107.35, "gamma": 90.48}, "sites": [["C", "1a", 0, 0, 0], ["C", "1a", -0.0102, 0.3442, 0.3106], ["C", "1a", 0.0221, 0.3963, 0.8741], ["C", "1a", 0.0429, 0.4857, 0.3953], ["C", "1a", 0.0723, 0.9057, 0.1445], ["C", "1a", 0.0859, 0.0514, 0.376], ["C", "1a", 0.087, 0.2265, 0.4076], ["C", "1a", 0.1824, 0.7648, 0.1195], ["C", "1a", 0.3588, 0.9484, 0.8098], ["C", "1a", 0.4453, 0.4115, 0.2779], ["C", "1a", 0.5089, 0.7224, 0.8596], ["C", "1a", 0.5229, 0.8873, 0.8969], ["C", "1a", 0.5166, 0.3981, 0.0597], ["C", "1a", 0.5337, 0.4964, 0.1927], ["C", "1a", 0.5783, 0.4297, 0.923], ["C", "1a", 0.5789, 0.8367, 0.5003], ["C", "1a", 0.6064, 0.9205, 0.3807], ["C", "1a", 0.6496, 0.5994, 0.9195], ["C", "1a", 0.7313, 0.3408, 0.6552], ["C", "1a", 0.7958, 0.9151, 0.4026], ["C", "1a", 0.8159, 0.4103, 0.818], ["C", "1a", 0.8944, 0.9785, 0.2981], ["H", "1a", 0.0041, 0.6075, 0.3693], ["H", "1a", 0.0632, 0.277, 0.8485], ["H", "1a", 0.0737, 0.4218, 0.9984], ["H", "1a", 0.0852, 0.4805, 0.8153], ["H", "1a", 0.1169, 0.0495, 0.9698], ["H", "1a", 0.0947, 0.6834, 0.0312], ["H", "1a", 0.1532, -0.0069, 0.4835], ["H", "1a", 0.1241, 0.8248, 0.656], ["H", "1a", 0.2324, 0.5258, 0.6216], ["H", "1a", 0.2358, 0.7021, 0.2262], ["H", "1a", 0.2967, 0.8035, 0.0795], ["H", "1a", 0.3089, 0.1845, 0.2243], ["H", "1a", 0.3097, 0.0691, 0.7998], ["H", "1a", 0.4198, 0.4385, 0.3867], ["H", "1a", 0.4672, 0.3981, 0.817], ["H", "1a", 0.4568, 0.8088, 0.5318], ["H", "1a", 0.5048, -0.0232, 0.2901], ["H", "1a", 0.5819, 0.3469, 0.6215], ["H", "1a", 0.636, 0.9528, 0.9762], ["H", "1a", 0.5983, 0.6129, 0.2226], ["H", "1a", 0.7355, 0.639, 0.035], ["H", "1a", 0.7685, 0.2156, 0.6497], ["H", "1a", 0.7706, 0.7166, 0.6779], ["H", "1a", 0.782, 0.4048, 0.5729], ["H", "1a", 0.807, 0.0666, 0.2255], ["H", "1a", 0.8954, 0.3298, 0.1955], ["H", "1a", 0.9147, 0.0986, 0.017], ["H", "1a", 0.9202, 0.9219, 0.904], ["O", "1a", 0.1846, 0.0115, 0.2668], ["O", "1a", 0.738, 0.3392, 0.9243], ["O", "1a", 0.7683, 0.5789, 0.8224], ["O", "1a", 0.9306, 0.8502, 0.2031], ["N", "1a", 0.1629, 0.4481, 0.5317], ["N", "1a", 0.1928, 0.2908, 0.5423], ["N", "1a", 0.2573, 0.824, 0.7291], ["N", "1a", 0.3455, 0.6848, 0.7575], ["N", "1a", 0.3848, 0.2735, 0.1972], ["N", "1a", 0.4252, 0.2621, 0.0633], ["N", "1a", 0.745, 0.7879, 0.5846], ["N", "1a", 0.8805, 0.8339, 0.528]], "relaxed_in": "r²SCAN+rVV10", "starting_structure": "a measured one from the Crystallography Open Database"}, "values": {"r²SCAN_gap_without_the_coupling_eV": 4.84, "r²SCAN_gap_with_the_coupling_eV": 4.84, "valence_top_at": "zone-boundary point k = (0, 0, 0.5)", "conduction_bottom_at": "zone-boundary point k = (0.5, −0.5, 0)", "valence_spin_splitting_meV": 0, "valence_spin_splitting_coefficient_α_eV_Å": "under 0.05", "conduction_spin_splitting_meV": 0, "conduction_spin_splitting_coefficient_α_eV_Å": "under 0.05"}, "ground_state": {"method": "r²SCAN+rVV10", "program": "dft", "energy_above_hull_meV_per_atom": 237, "magnetic_order": "none"}, "notes_on_the_results": {"notes": ["Without the coupling, neither edge is a threefold level that lies clear of the other bands, so no split-off energy is given.", "Spins at the valence edge: the band's two branches lie within 1 meV of each other. Near the zone-boundary point k = (0, 0, 0.5) they have no splitting that is linear in k, or one with a coefficient under 0.05 eV Å.", "Spins at the conduction edge: the band's two branches lie within 1 meV of each other. Near the zone-boundary point k = (0.5, −0.5, 0) they have no splitting that is linear in k, or one with a coefficient under 0.05 eV Å."]}, "run_times": {"this_property": ["r²SCAN single point, 2 runs (62 atoms): 12 s (3×3×3 k-mesh) and 24 s (72 k-points) on 16 vCPUs (AMD EPYC).", "r²SCAN single point with band energies, 3 runs (62 atoms, 3×3×3 k-mesh): from 23 s (bands at 15 k-points) to 54 s (bands at 107 k-points) on 16 vCPUs, summing to 1.8 min.", "r²SCAN+SOC single point with band energies (62 atoms, 3×3×3 k-mesh, with a search for the band edges over many further k-points): 1.8 min on 16 vCPUs (AMD EPYC).", "Together these used 68 vCPU-minutes."]}}